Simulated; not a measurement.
{"step": "Ir(Me-amd)(CO)2* → Ir(CH3NC(CH3)NCH2)(CO)2* + H*", "covered_by": "NH*, 9 in the cell, or 5.6 a nm²", "abbreviations": {"Me-amd": "N,N'-dimethylacetamidinate, C4H9N2"}, "face": "Ir(111)", "about": "Part of a network of reactions for the thermal atomic layer deposition of Ir on itself. The slab was cut from the crystal at rev-vdW-DF2's lattice (a = 3.859 Å), and is 11.1 Å thick, with its lowest 67% of atoms held. In rev-vdW-DF2's tests of this slab with Cl, CO and an adatom, a finer k-mesh than the energies' moved an energy of adsorption by up to 0.02 eV (1.0%), a wider cell (where the site was the same) by 0.05 eV (2.3%), and more held layers by 0.06 eV (2.9%), where the percentages are of those energies' mean size.", "method": "Plane-wave PAW DFT in our DFT code. rev-vdW-DF2 made the structures and vibrations, from starts that learned potentials proposed, and r²SCAN+rVV10, optB88-vdW and RPBE are single points on those structures. optB88-vdW is close kin to rev-vdW-DF2, so their agreement shows little. RPBE has no dispersion, so it binds large fragments too weakly, to the slab and to each other. A star marks what is adsorbed. Energies are electronic, with no zero-point energy unless they say so. PET-MAD ran with D3 dispersion. The slab is Ir150, with its lowest 100 atoms held, in a cell of 1.61 nm² by 30 Å, with a dipole correction. Its k-mesh is 2×2 shifted for structures and 3×3 shifted for energies, which are extrapolated from a Gaussian smearing of 0.2 eV. Each energy had a search for lower electronic states. rev-vdW-DF2's also tested for a magnet, and the other methods have spin only where it found one. In a bond or a structure the slab's atoms are marked (s) and the layer's (l), and z is from the slab's highest atom under the layer alone. Atoms count as bonded within 1.22 times the sum of their covalent radii plus 0.1 Å, and hollows of different stacking aren't told apart. Wavenumbers are with the slab held still, so by the reduced mass the stretch of a bond to one of its atoms is too low, by up to about half where that atom is much the lighter. The layer is held still too, so the stretch of a heavy atom's bond to one of its light atoms can be several times too low. The layer's copies are spectators, and whatever the equation names is added to them. Every structure has that same count, which stay whole on the slab but are arranged anew, and its energy is taken against the layer alone, as its own search arranged it, which needn't be the lowest way. What is added can squeeze the spectators into the rest of a small cell, which can cost more than on a wide face at this coverage. Only a metal atom that is added, bare or in a complex, may bond to spectators, and not if one of its ligands is their like. Any other bond to one counts as another species, and so as another step. Whether such a layer would form, or last at a process's temperature, isn't tested here. Each reactant and product is at its lowest found, in a cell of its own with the whole layer. But Ir(Me-amd)(CO)2* was sought by landing the free molecule, so a lower form may lie behind a barrier. A path may pass through such a form, and the values still count from the given one.", "the_layer_alone_in_rev-vdW-DF2": {"copies_by_their_bonds": {"N to 3 Ir": 9}}, "search": "The learned potential PET-MAD began 18 scans and 40 guesses with the bonds half made, tried tops in 64 further arrangements of the spectators, and refined the lowest. DFT tried 2 of its lowest paths, and a lower one may exist. Moves between sites, of the spectators too, are taken to be faster than the step.", "known_errors": ["Against 15 barriers of small molecules on Ru, Rh, Ir and NiAl, derived from measurements (three are those of functionals that match molecular beams, one of them RPBE), the mean absolute error was 0.41 eV (46% of the mean size) in rev-vdW-DF2, 0.50 (55%) in r²SCAN+rVV10, 0.35 (39%) in optB88-vdW and 0.16 (18%) in RPBE. On average rev-vdW-DF2 put the 7 from the gas 0.56 eV (77%) too low, the 5 splittings on the surface 0.29 eV (31%) too low and the 3 recombinations 0.28 eV (22%) too high. In rev-vdW-DF2, 29 differences between them of over 0.2 eV (0.87 on average) were 58% off, and 86% had the right sign. So rev-vdW-DF2 missed our pass mark (0.2 eV and 25%, with differences under 50% off and 85% right in sign). RPBE met it. Trends between faces are barely tested. No measured case had a halogen, a precursor or a large ligand, or was on Mo or a silicide.", "In all 26 whole reactions that were checked against tabulated enthalpies (of metal halides, carbonyls and RuO₄), all four methods put the way from the gaseous precursor to the film too far uphill, by a mean 1.6 to 1.9 eV a molecule (47% to 57% of the mean size). Their spread doesn't show this error, and how it's shared among the steps is unknown.", "That check is of clean faces. Among spectators only two values were checked, water's binding among O on Ru and CO's barrier to burning among O on Rh (with 0.44 of a layer, against the measured 0.5), and the mean absolute error was 0.18 eV (20% of the mean size) in rev-vdW-DF2, 0.33 (37%) in r²SCAN+rVV10, 0.18 (21%) in optB88-vdW and 0.27 (30%) in RPBE. These are too few for a pass.", "A lower arrangement may exist. A fragment that is no step's reactant has seldom had such a start.", "Of 161 random states and tops on covered faces, a search twice as long from another seed found one lower by over 0.1 eV for 29 (18%), by 1.12 eV at most, and only a higher one for 25. It found one for 1 of the 2 that had none.", "In 14 random cases with no spin in the narrower cells, VASP's r²SCAN+rVV10 gave the saddles' heights over their two ends within 0.008 eV of this program's on average (1.0% of their mean size), and 0.04 eV at worst."], "outcome": "The top is a saddle that was converged on DFT's forces, with a negative curvature along its mode. DFT relaxations from its two sides gave the structures before and after it. Those could stop at 0.05 eV/Å, so either may be a shelf and no true minimum.", "top_above_the_reactants_eV": {"covered": {"rev-vdW-DF2": 0.84, "r²SCAN+rVV10": 0.88, "optB88-vdW": 0.91, "RPBE": 1.04, "range": "0.20 eV, 22% of their mean size (0.07 eV without RPBE)"}, "clean": {"rev-vdW-DF2": 0.47, "r²SCAN+rVV10": 0.4, "optB88-vdW": 0.52, "RPBE": 1.27}}, "top_above_the_free_molecule_eV": {"covered": {"rev-vdW-DF2": -1.59, "r²SCAN+rVV10": -2.25, "optB88-vdW": -1.54, "RPBE": 1.54, "range": "3.79 eV, 219% of their mean size (0.71 eV without RPBE)", "signs": "differ, but only by RPBE's"}, "clean": {"rev-vdW-DF2": -2.92, "r²SCAN+rVV10": -3.56, "optB88-vdW": -2.84, "RPBE": -0.19}}, "rise_of_the_top_from_the_clean_face_eV": {"rev-vdW-DF2": 1.33, "r²SCAN+rVV10": 1.31, "optB88-vdW": 1.3, "RPBE": 1.73, "range": "0.43 eV, 30% of their mean size (0.03 eV without RPBE)", "signs": "agree"}, "entrance": "PET-MAD pressed the molecule through the layer onto the slab and lifted it off in several ways, and DFT relaxed only the highest point of the lowest one or two, with the height of its centre held and springs that keep its bonds from stretching far, which can raise it. A point whose layer then moved by over 0.8 Å is passed over, so the easiest way in may be lower. It lay 3.1 Å from the slab, and at -0.62 eV against the free molecule in rev-vdW-DF2. So no clear barrier over the gas was seen, but the potential may hide one further in.", "rates": {"about": "By transition-state theory, at kT/h over the highest in free energy of the top and the two sides, with no tunnelling, diffusion or count of equivalent paths. Where two fragments meet, a constant is per site, and is to be multiplied by both coverages. The adsorbate's atoms vibrate harmonically on a rigid slab, with imaginary modes and those under 50 cm⁻¹ raised to that, which understates the entropy of what is loosely bound. They leave out the layer's own vibrations and the entropy of its arrangements. The products apart have no energy here, so no rise to them is counted.", "°C": [200, 300, 400], "forward": {"rev-vdW-DF2_zero_point_change_to_the_top_eV": -0.17, "rev-vdW-DF2_prefactor_over_the_top_at_300_°C_per_s": "1.6e+12", "log10_rate_constant_per_s": {"rev-vdW-DF2": [5.1, 6.4, 7.3], "r²SCAN+rVV10": [4.6, 6.0, 7.0], "optB88-vdW": [4.4, 5.8, 6.8], "RPBE": [2.9, 4.6, 5.8], "range": [2.2, 1.8, 1.5], "range_without_RPBE": [0.7, 0.6, 0.5]}}, "from_the_gas": {"about": "Of an ideal gas that is trapped at every collision, and then either leaves or takes this step, on 15 sites a nm². It assumes a free way to where the path begins, which may be a ready hole in the layer, so the real chance may be orders of magnitude lower.", "collisions_per_site_and_s_at_10_Pa": [4400.0, 4000.0, 3700.0], "log10_chance_per_collision_if_the_way_in_is_free": {"rev-vdW-DF2": [0.0, 0.0, 0.0], "r²SCAN+rVV10": [0.0, 0.0, 0.0], "optB88-vdW": [0.0, 0.0, 0.0], "RPBE": [-25.6, -22.9, -21.0], "range": [25.6, 22.9, 21.0], "range_without_RPBE": [0.0, 0.0, 0.0]}}}, "in_rev-vdW-DF2": {"apart": {"Ir(Me-amd)(CO)2*": "Ir to 1 Ir; N to 1 Ir (×2); C to 1 Ir"}, "along_the_path": {"before": {"eV_against_the_top_on_the_structures_mesh": -0.39, "parting_C13–H15_Å": 1.13, "bonded": "Ir to 2 Ir; N to 1 Ir; C to 1 Ir (×2)"}, "top": {"eV_against_the_top_on_the_structures_mesh": 0.0, "parting_C13–H15_Å": 1.78, "bonded": "Ir to 2 Ir; N to 1 Ir; C to 1 Ir (×2); H to 1 Ir"}, "after": {"eV_against_the_top_on_the_structures_mesh": -0.02, "parting_C13–H15_Å": 2.17, "bonded": "Ir to 2 Ir; N to 1 Ir; C to 1 Ir (×2); H to 1 Ir"}}, "at_the_top": {"bonds_to_the_slab_Å": {"Ir1–Ir(s)": [2.66, 2.75], "N6–Ir(s)": [2.1], "C7–Ir(s)": [2.17], "H15–Ir(s)": [1.65], "C17–Ir(s)": [1.95]}, "own_bonds_Å": {"Ir1–N6": 2.1, "C2–N6": 1.47, "N6–C7": 1.51, "C7–C8": 1.52, "Ir1–N12": 2.02, "C7–N12": 1.47, "N12–C13": 1.31, "Ir1–C17": 2.1, "C17–O18": 1.2, "Ir1–C19": 1.85, "C19–O20": 1.17}, "bader_charge_e": -0.58, "bader_charges_e": {"Ir1": 0.7, "C2": 0.31, "N6": -0.93, "C7": 0.45, "C8": 0.01, "N12": -1.1, "C13": 0.57, "C17": 0.71, "O18": -1.13, "C19": 0.87, "O20": -1.15}, "work_function_eV": {"the_layer_alone": 3.59, "with_it": 3.63}, "wavenumbers_cm-1": "212i 72 73 96 101 106 129 131 213 219 250 263 282 293 325 335 343 381 398 416 434 471 483 499 516 567 575 596 621 677 730 756 810 816 1013 1031 1069 1088 1108 1147 1192 1335 1368 1379 1405 1417 1427 1442 1478 1688 1735 1910 2900 2910 2964 2981 3010 3016 3016 3128", "to_the_nearest_spectators_Å": ["O18–H(l) 2.34", "O18–H(l) 2.38", "O20–H(l) 2.45"], "structure_Å": "Ir1 0.00 0.00 2.22; C2 -2.87 0.74 2.80; H3 -3.19 -0.30 2.64; H4 -3.74 1.40 2.62; H5 -2.53 0.86 3.84; N6 -1.79 1.05 1.85; C7 -1.12 2.39 1.99; C8 -1.89 3.42 2.81; H9 -2.90 3.56 2.40; H10 -1.37 4.40 2.75; H11 -1.96 3.12 3.87; N12 0.11 1.96 2.66; C13 1.08 2.77 3.00; H14 1.97 2.35 3.48; H15 1.95 2.96 1.45; H16 0.91 3.85 3.03; C17 -0.88 -1.90 2.08; O18 -1.25 -2.64 2.95; C19 1.62 -0.63 2.84; O20 2.61 -0.95 3.38; Ir(s) -0.72 -1.66 0.16; Ir(s) 0.69 0.61 -0.27; Ir(s) -2.12 0.66 -0.18; Ir(s) -0.76 2.96 -0.08; Ir(s) 2.02 2.93 -0.19; H(l) -3.36 -3.25 2.14; H(l) -0.76 -4.84 2.18; H(l) 4.58 -0.13 2.15"}}, "notes": ["In RPBE the reactant lies above the free molecule at this structure, so barriers and rates from that state mean little there."], "run_times": ["a search for a fragment's layers with the learned potential PET-MAD (200 atoms): 5,851 s on 16 vCPUs (AMD EPYC).", "anneals by molecular dynamics, and relaxations with a learned potential, and not DFT (168 atoms): 184 s on one shared H100.", "relaxations with a learned potential, and not DFT (168 atoms): 2 s on one shared H100.", "rev-vdW-DF2 relaxation of a slab in our DFT code, 5 runs (168 atoms): 226 to 430 s each on 16 vCPUs (AMD EPYC, Intel Xeon).", "a run of our DFT code that needed more memory, 3 runs (168 to 188 atoms): 270 to 472 s each on 16 vCPUs (AMD EPYC, Intel Xeon).", "rev-vdW-DF2 single point on a slab in our DFT code, with a search for lower electronic states, 3 runs (168 to 188 atoms): 961 to 1,981 s each on 32 vCPUs (AMD EPYC, Intel Xeon).", "a search for a fragment's poses with the learned potential PET-MAD (170 atoms): 3,272 s on 16 vCPUs (AMD EPYC).", "a search for a step's saddles with the learned potential PET-MAD, 2 runs (170 to 188 atoms): 2,171 to 2,327 s each on 16 vCPUs (AMD EPYC, Intel Xeon).", "a search for a fragment's poses among spectators with the learned potential PET-MAD (188 atoms): 1,558 s on 16 vCPUs (AMD EPYC).", "rev-vdW-DF2 search for a saddle and its ends in our DFT code, with the learned potential PET-MAD choosing the steps (188 atoms): 2,760 s on 16 vCPUs (Intel Xeon).", "r²SCAN+rVV10 single point on a slab in our DFT code, with a search for lower electronic states, 2 runs (168 to 188 atoms): 834 to 2,198 s each on 16 vCPUs (AMD EPYC, Intel Xeon).", "optB88-vdW single point on a slab in our DFT code, with a search for lower electronic states, 2 runs (168 to 188 atoms): 304 to 468 s each on 16 vCPUs (AMD EPYC, Intel Xeon).", "RPBE single point on a slab in our DFT code, with a search for lower electronic states, 2 runs (168 to 188 atoms): 168 to 231 s each on 16 vCPUs (AMD EPYC).", "rev-vdW-DF2 single point on a slab in our DFT code, with a search for lower electronic states (168 atoms): 190 s on 16 vCPUs (Intel Xeon).", "rev-vdW-DF2 force constants of an adsorbate by finite differences in our DFT code, 4 runs (188 atoms): 2,631 to 4,646 s each on 16 vCPUs (Intel Xeon)."]}